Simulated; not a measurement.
{"formula": "NaYGeCl6", "space_group": "P-31c", "property": "band gap", "method": {"name": "HSE06, without phonons or spin–orbit coupling, but for the values that name the coupling", "program": "dft"}, "notes": ["HSE06's band edges were sought on its k-mesh, at points where the ground state's bands lie at or near their edges, and where its own levels pointed to a narrower gap. So a place that symmetry doesn't fix is usually taken from those bands, and is only rough.", "Coordinates of k are in the reciprocal axes of the conventional cell."], "values": {"band_gap_eV": 5.19, "gap_type": "indirect", "valence_top_at": "near k = (0.33, −0.17, 0.18)", "conduction_bottom_at": "near k = (0, 0, 0.33)", "least_direct_gap_eV": 5.27, "least_direct_gap_at": "near k = (0, 0, 0.33)", "band_gap_with_spin_orbit_eV": 5.17}, "structure": {"cell": {"a": 6.764, "c": 11.989}, "sites": [["Na", "2b", 0, 0, 0], ["Y", "2c", "1/3", "2/3", 0.25], ["Ge", "2d", "2/3", "1/3", 0.25], ["Cl", "12i", 0.0025, 0.3502, 0.1274]], "relaxed_in": "r²SCAN+rVV10", "starting_structure": "a calculated one from the Alexandria database"}, "ground_state": {"method": "r²SCAN+rVV10", "program": "dft", "energy_above_hull_meV_per_atom": 25, "band_gap_eV": 4.53, "magnetic_order": "none"}, "notes_on_the_results": {"notes": ["The gap with spin–orbit coupling is HSE06's, less the 0.02 eV that the coupling takes from the gap in r²SCAN on this structure."], "on_the_method": {"known_error": "In our tests on ten ionic halides to which it gave 4 to 6 eV, HSE06 was 1.1 to 2.6 eV narrower than the measured band gap."}}, "run_times": {"this_property": ["HSE06 single point with band energies (18 atoms, 12 k-points, bands at 7 k-points): 21 s on 16 vCPUs (AMD EPYC).", "r²SCAN single point, 2 runs (18 atoms): 11 s (32 k-points) and 21 s (96 k-points) on 4 vCPUs (Intel Xeon).", "r²SCAN single point with band energies, 3 runs (18 atoms, 32 k-points): from 7 s (bands at 26 k-points) to 13 s (bands at 42 k-points) on 16 vCPUs (Intel Xeon), summing to 31 s.", "r²SCAN single point with band energies (18 atoms, 32 k-points, bands at 21 k-points): 20 s on 4 vCPUs (Intel Xeon).", "r²SCAN+SOC single point with band energies (18 atoms, 32 k-points, with a search for the band edges over many further k-points): 33 s on 16 vCPUs (Intel Xeon).", "Together these used 26 vCPU-minutes.", "Of these, the runs added for a study of the band edges with spin–orbit coupling (methods run: r²SCAN, r²SCAN+SOC) used 21 vCPU-minutes.", "A calculation may also rest on runs that weren't added for it."]}}